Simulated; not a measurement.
{"formula": "Y3Au3Bi4", "space_group": "I-43d", "property": "self-trapping of a carrier as a small polaron", "of": {"carrier": "hole"}, "method": {"name": "r²SCAN+rVV10 supercell at one k-point, searched from several distortions in PBEsol, with the carrier's self-interaction avoided by taking its energy from an orbital of the distorted, neutral cell and its forces from a run with a twentieth of it", "program": "VASP 6.6.1, with our DFT code for the permittivities", "known_error": "In 34 cases in oxides and halides, of which only three were free holes, it agreed with measurement on whether a carrier traps itself."}, "notes": ["A starting distortion around a single atom was calculated for Bi and Y, and for no other element.", "The values leave out spin–orbit coupling.", "The remaining notes are on the crystal's structure and ground state.", "Without spin–orbit coupling, the gap in r²SCAN+rVV10 of a compound of Pb, Bi or Po can be far wider than the real one, as it is in PbTe and Bi₂Te₃.", "With spin–orbit coupling a gap in r²SCAN+rVV10 is usually too narrow, so it needn't be nearer the real one than the gap without."], "caution": "The crystal's structure or ground state is in some doubt; see the notes after the results.", "values": {"trapping_energy_eV": 0.0}, "structure": {"cell": {"a": 10.061}, "sites": [["Y", "12a", 0.375, 0, 0.25], ["Au", "12b", 0.875, 0, 0.25], ["Bi", "16c", 0.0904, 0.0904, 0.0904]], "relaxed_in": "r²SCAN+rVV10", "starting_structure": "a calculated one from the Alexandria database"}, "ground_state": {"method": "r²SCAN+rVV10", "program": "our DFT code", "energy_above_hull_meV_per_atom": 0, "magnetic_order": "none"}, "notes_on_the_results": {"notes": ["The supercell has 60 atoms, and its images lie 10.1 Å apart. In that cell, at one mean-value k-point, away from Γ, VASP relaxed two starting distortions with PBEsol, in which none bound the hole, and then the likeliest of them with r²SCAN+rVV10. In r²SCAN+rVV10, at that k-point, the undistorted cell's highest filled orbital is 50% on Bi, 32% on Y and 18% on Au, counting only what lies within spheres about the atoms.", "No self-trapped hole was found. From the likeliest starting structure it spread too far to count as localised in both functionals, even when the forces that it exerts on the atoms were artificially increased. So the trapping energy is given as 0. A large polaron, wider than the cell, isn't ruled out.", "The remaining notes are on the crystal's structure and ground state.", "The ground state's band edges weren't searched for again with spin–orbit coupling, so its gap with that may be too wide."]}, "run_times": {"this_property": ["Our DFT code, r²SCAN single point, 2 runs (20 atoms): 17 s (3×3×3 k-mesh) and 31 s (5×5×5 k-mesh) on 4 vCPUs (AMD EPYC).", "Our DFT code, r²SCAN single point with band energies, 3 runs (20 atoms, 4×4×4 k-mesh): from 13 s (bands at 20 k-points) to 18 s (bands at 19 k-points) on 16 vCPUs (AMD EPYC), summing to 47 s.", "Our DFT code, r²SCAN DFPT Γ-point phonons, permittivity and Born charges with their ground state (20 atoms, 5×5×5 k-mesh, further k-points of its own for the field's response): 4.3 min on 16 vCPUs (AMD EPYC)."]}}